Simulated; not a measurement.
{"formula": "C9H11NO5", "space_group": "P2_1", "property": "refractive index and optical absorption", "method": {"name": "r²SCAN+rVV10 by independent particles, moved to HSE06's gap, without excitons, local fields, phonons or spin–orbit coupling", "program": "dft", "known_error": "In our tests on three crystals of molecules or rare-gas atoms the refractive index was 6 to 9% too high, partly because their relaxed cells are denser than the measured ones."}, "notes": ["The onsets rest on HSE06's gap, which is too narrow in such crystals, and leave out excitons, which lower a real edge and so take back much of that error, or reverse it. In our two tests, that gap lay 0.3 and 0.4 eV above the measured edge of absorption.", "Coordinates of k are in the reciprocal axes of the conventional cell.", "The remaining notes are on the crystal's structure and ground state.", "In a crystal of molecules, the gap in r²SCAN+rVV10 was typically 35 to 45% narrower than by G₀W₀ in our tests."], "values": {"refractive_index_at_long_wavelengths": 1.61, "electronic_permittivity": 2.6, "refractive_index_at_589_nm": 1.63, "refractive_index_at_589_nm_by_polarisation": {"along b": 1.59, "at 33° from c": 1.62, "at 15° from a": 1.67}, "birefringence_at_long_wavelengths": 0.083, "birefringence_at_589_nm": 0.086, "abbe_number": 64, "onset_of_direct_absorption_at_1_per_μm_eV": 6.14, "onset_above_band_gap_eV": 0.23, "onset_of_direct_absorption_at_10_per_μm_eV": 6.97, "direct_absorption_at_589_nm_per_μm": 0, "efficiency_of_an_ideal_solar_cell_0.5_μm_thick_by_direct_absorption_percent": 0.0}, "structure": {"cell": {"a": 8.132, "b": 6.168, "c": 9.223, "beta": 108.49}, "sites": [["C", "2a", 0.02, 0, 0.1683], ["C", "2a", 0.0319, 0.7889, 0.2546], ["C", "2a", 0.1032, 0.2761, 0.5579], ["C", "2a", 0.1427, 0.6222, 0.8829], ["C", "2a", 0.1665, 0.7885, 0.4147], ["C", "2a", 0.2921, 0.3, 0.8211], ["C", "2a", 0.3007, 0.5439, 0.8472], ["C", "2a", 0.4394, 0.4052, 0.3052], ["C", "2a", 0.4444, 0.2149, 0.775], ["H", "2a", 0.0575, 0.6596, 0.1837], ["H", "2a", 0.1419, 0.0845, 0.185], ["H", "2a", 0.1358, 0.7956, 0.9019], ["H", "2a", 0.2412, 0.6395, 0.4372], ["H", "2a", 0.25, 0.9302, 0.4359], ["H", "2a", 0.2968, 0.2161, 0.9273], ["H", "2a", 0.306, 0.6263, 0.7442], ["H", "2a", 0.3104, 0.448, 0.2308], ["H", "2a", 0.4184, 0.5868, 0.9394], ["H", "2a", 0.4576, 0.46, 0.4214], ["H", "2a", 0.4593, 0.2309, 0.3037], ["O", "2a", 0.0667, 0.7959, 0.5203], ["O", "2a", 0.0892, 0.4896, 0.9889], ["O", "2a", 0.2154, 0.2844, 0.4965], ["O", "2a", 0.4297, 0.0019, 0.7496], ["O", "2a", 0.4325, 0.8235, 0.2273], ["N", "2a", 0.127, 0.2439, 0.7091]], "relaxed_in": "r²SCAN+rVV10", "starting_structure": "a measured one from the Crystallography Open Database"}, "ground_state": {"method": "r²SCAN+rVV10", "program": "dft", "energy_above_hull_meV_per_atom": 261, "magnetic_order": "none"}, "notes_on_the_results": {"notes": ["Every transition is moved up by 1.22 eV, which makes the least direct gap 5.94 eV, as in HSE06. The band gap in HSE06 is 5.91 eV, and without phonons nothing is absorbed between the two.", "The transition across r²SCAN+rVV10's least direct gap, at a point near k = (0.31, 0, −0.46), is forbidden or nearly so: its Kane energy 2|p|²/m is under 0.01 eV. The first transition at that point whose mean Kane energy is 1 eV or more lies 1.04 eV higher.", "Some polarisation reaches 1 per μm at 6.11 eV, and each has done so by 6.30 eV. But they don't all reach it at once until 6.92 eV.", "Up to 13 eV, the mean ε₂, smoothed by 0.1 eV, has 5 peaks, of which the lowest in energy and the most prominent are 1.1 at 7.1 eV, 1.7 at 7.8 eV, 1.4 at 8.6 eV and 2.1 at 10.0 eV."]}, "run_times": {"this_property": ["HSE06 single point with band energies (52 atoms, 18 k-points, bands at 7 k-points): 25 s on 16 vCPUs (AMD EPYC).", "r²SCAN+rVV10 single point with independent-particle optics (52 atoms, 36 k-points, 18-point k-mesh for the optics, 197 bands, k·p interpolation between the k-points): 36 s on 16 vCPUs (Intel Xeon).", "r²SCAN+rVV10 single point with independent-particle optics (52 atoms, 36 k-points, 1 k-point for the optics, 80 empty bands): 26 s on 16 vCPUs (AMD EPYC).", "Together these used 23 vCPU-minutes."]}}